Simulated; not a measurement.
{"formula": "C15H15N3O2", "space_group": "P-1", "property": "relaxed structure and formation energy", "method": {"name": "r²SCAN+rVV10", "program": "dft", "known_error": "On molecular and organic crystals with hydrogen in our tests, none with a Hubbard U, it put 14 formation energies 0.1 eV per atom below their measured enthalpies, and made volumes 5% too small, on average. Its competing phases and elements may have used any of our builds. Put on one zero, their energies agreed within 0.13 meV per atom in nine of ten, but about one magnetic run in fifty ended in another state."}, "notes": ["The hull is built from a list of measured and predicted phases of these elements, in the same method. Most of those were relaxed by a learned potential and then loosely by DFT, which in a few left the potential's cell as it was.", "The formation energy leaves out zero-point energy, which matters with so much hydrogen.", "The cohesive energy is relative to free atoms, and not to free molecules.", "An organic compound can lie far above the hull and still keep, since its bonds change only over high barriers.", "The groups are judged by their atoms' distances, and leave out bonds to metals.", "A label such as C1 counts that element's sites, in the structure's order.", "The formation energy is relative to graphite, H₂ molecules, O₂ molecules and N₂ molecules.", "Our list of phases has no other structure of this formula, so none was compared."], "caution": "Some of these results are doubtful; see the notes after them.", "structure": {"cell": {"a": 8.091, "b": 8.559, "c": 10.663, "alpha": 93.62, "beta": 108.82, "gamma": 113.53}, "sites": [["C", "2i", 0.0392, 0.4361, 0.1546], ["C", "2i", 0.0363, 0.2034, 0.0103], ["C", "2i", 0.0526, 0.8888, 0.649], ["C", "2i", 0.0538, 0.4686, 0.7948], ["C", "2i", 0.0646, 0.7137, 0.953], ["C", "2i", 0.1516, 0.0599, 0.7337], ["C", "2i", 0.1637, 0.7975, 0.6427], ["C", "2i", 0.2348, 0.266, 0.0786], ["C", "2i", 0.241, 0.5007, 0.2184], ["C", "2i", 0.2395, 0.3562, 0.5123], ["C", "2i", 0.2546, 0.0919, 0.4108], ["C", "2i", 0.3391, 0.4168, 0.1819], ["C", "2i", 0.3465, 0.1306, 0.8121], ["C", "2i", 0.3584, 0.8698, 0.7222], ["C", "2i", 0.4547, 0.0357, 0.811], ["H", "2i", 0.0444, 0.9093, 0.0735], ["H", "2i", 0.0738, 0.1376, 0.7344], ["H", "2i", 0.0955, 0.6708, 0.5749], ["H", "2i", 0.1887, 0.3567, 0.5957], ["H", "2i", 0.2045, 0.9665, 0.4402], ["H", "2i", 0.2147, 0.4526, 0.4559], ["H", "2i", 0.2455, 0.0674, 0.3062], ["H", "2i", 0.3096, 0.1978, 0.0504], ["H", "2i", 0.3177, 0.62, 0.2966], ["H", "2i", 0.2923, 0.6264, 0.9373], ["H", "2i", 0.3949, 0.3943, 0.5536], ["H", "2i", 0.4064, 0.1723, 0.4769], ["H", "2i", 0.4184, 0.2622, 0.8737], ["H", "2i", 0.4426, 0.7988, 0.72], ["H", "2i", 0.496, 0.4691, 0.2297], ["O", "2i", 0.0398, 0.654, 0.3039], ["O", "2i", 0.2439, 0.5229, 0.8595], ["N", "2i", 0.141, 0.1834, 0.4237], ["N", "2i", 0.2646, 0.769, 0.0215], ["N", "2i", 0.3525, 0.9102, 0.1126]], "relaxed_in": "r²SCAN+rVV10", "before_relaxation": {"source": "a measured one from the Crystallography Open Database", "space_group": "P-1", "cell": {"a": 8.252, "b": 8.511, "c": 11.23, "alpha": 92.51, "beta": 110.2, "gamma": 113.72}, "sites": [["C", "2i", 0.0296, 0.4306, 0.1559], ["C", "2i", 0.0307, 0.2099, 0.0126], ["C", "2i", 0.0534, 0.897, 0.6512], ["C", "2i", 0.0641, 0.4782, 0.7931], ["C", "2i", 0.0708, 0.7124, 0.9511], ["C", "2i", 0.1499, 0.0621, 0.7406], ["C", "2i", 0.1659, 0.811, 0.6431], ["C", "2i", 0.2265, 0.2719, 0.0808], ["C", "2i", 0.2287, 0.4941, 0.2211], ["C", "2i", 0.2354, 0.3424, 0.5132], ["C", "2i", 0.2549, 0.0885, 0.4092], ["C", "2i", 0.3274, 0.4155, 0.1843], ["C", "2i", 0.3423, 0.1309, 0.8189], ["C", "2i", 0.358, 0.881, 0.7226], ["C", "2i", 0.451, 0.0407, 0.814], ["H", "2i", 0.036, 0.8864, 0.0596], ["H", "2i", 0.0795, 0.1253, 0.7458], ["H", "2i", 0.1077, 0.7035, 0.5819], ["H", "2i", 0.1802, 0.3353, 0.5785], ["H", "2i", 0.2025, 0.9687, 0.4236], ["H", "2i", 0.2183, 0.4315, 0.4648], ["H", "2i", 0.2527, 0.0844, 0.3212], ["H", "2i", 0.293, 0.216, 0.0567], ["H", "2i", 0.2978, 0.5926, 0.2918], ["H", "2i", 0.298, 0.621, 0.9297], ["H", "2i", 0.3732, 0.3747, 0.5565], ["H", "2i", 0.388, 0.1558, 0.4727], ["H", "2i", 0.4032, 0.2411, 0.8774], ["H", "2i", 0.4301, 0.8203, 0.7159], ["H", "2i", 0.4629, 0.4597, 0.2296], ["O", "2i", 0.0283, 0.6371, 0.3047], ["O", "2i", 0.2515, 0.5282, 0.8582], ["N", "2i", 0.1381, 0.1726, 0.424], ["N", "2i", 0.2715, 0.7681, 0.02], ["N", "2i", 0.355, 0.9048, 0.1106]]}}, "values": {"formation_energy_eV_per_atom": -0.109, "energy_above_hull_meV_per_atom": 221, "cohesive_energy_eV_per_atom": 4.99, "band_gap_eV": 1.49, "gap_is_direct": false, "least_direct_gap_eV": 1.53, "density_g_per_cm3": 1.43, "volume_Å3_per_atom": 8.93, "magnetic_order": "none", "covalent_groups_of_non_metals_per_formula_unit": {"C15H15N3O2": 1}, "dimensions_of_bonding": 0, "is_polar": false, "nearest_neighbours_Å": {"H–O": 1.02, "C–H": 1.08, "C–O": 1.22, "N–N": 1.28, "C–N": 1.35, "C–C": 1.37}, "neighbours": {"C1": "3 C (1 at 1.40, 1 at 1.41 and 1 at 1.49 Å)", "C2, C6, C7, C8, C9, C12, C13 and C14": "1 H at 1.08 Å and 2 C at 1.37 to 1.43 Å (C–C–C 119 to 122°)", "C3, C5 and C15": "1 N at 1.35 to 1.40 Å and 2 C at 1.40 to 1.43 Å", "C4": "2 O at 1.22 and 1.33 Å (121° apart) and 1 C at 1.49 Å", "C10 and C11": "3 H at 1.09 Å and 1 N at 1.45 to 1.46 Å", "H1, H2, H3, H4, H5, H6, H7, H8, H9, H11, H12, H13, H14 and H15": "1 C at 1.08 to 1.09 Å", "H10": "1 O at 1.02 Å, facing 1 N at 1.60 Å (O–H···N 153°)", "O1": "1 C at 1.22 Å", "O2": "1 H at 1.02 Å and 1 C at 1.33 Å", "N1": "3 C (1 at 1.35, 1 at 1.45 and 1 at 1.46 Å)", "N2 and N3": "1 N at 1.28 Å and 1 C at 1.37 to 1.40 Å (N–N–C 115 to 118°)"}, "lowest_mixture_of_other_formulas": [{"formula": "C", "share_of_atoms": 0.414}, {"formula": "NH3·H2O", "space_group": "Pbca", "share_of_atoms": 0.4, "formation_energy_eV_per_atom": -0.675}, {"formula": "NH3", "space_group": "P2_13", "share_of_atoms": 0.114, "formation_energy_eV_per_atom": -0.365, "structure_is_from": "the Materials Project"}, {"formula": "CH4", "space_group": "I-43m", "share_of_atoms": 0.071, "formation_energy_eV_per_atom": -0.258, "structure_is_from": "the Materials Project"}], "energy_above_that_mixture_meV_per_atom": 221}, "measured": ["Measured at 120 K: a = 8.252 Å, b = 8.511 Å, c = 11.230 Å, α = 92.51°, β = 110.20° and γ = 113.72° (Zhang et al., ACS Sustainable Chemistry & Engineering, 2013; COD 4517140). The relaxed volume is 5.6% smaller. In the measured cell, the relaxed fractional coordinates put every atom but H within 0.14 Å of its measured place, and every H within 0.27 Å. A measured place of H is often rough, above all where it was found with X-rays, which hardly see H and put it too near the atom that it is bonded to.", "Measured: volume 9.46 Å³/atom (120 K, diffraction)."], "notes_on_the_results": {"notes": ["DFT reaches this structure both by itself and after a learned potential has taken the relaxation's first steps. No distortion of lower symmetry was looked for, except any that an order of spins or orbitals brings, so the crystal may be unstable against one.", "Its volume ends 6% smaller than in the measured structure from which it began. The calculation leaves out thermal and zero-point expansion.", "The strongest bonds, judged by their lengths, form separate C₁₅H₁₅O₂N₃ groups, and the shortest contact between those is H–H at 2.24 Å. Between atoms other than H it is C–N at 3.20 Å.", "No moments survive from a start with parallel spins.", "The band gap is indirect, from the zone-boundary point k = (0.5, 0, −0.5) to the zone-boundary point k = (0, 0.5, −0.5). The least direct gap lies at the zone-boundary point k = (0.5, 0, −0.5). Here k is in the reciprocal axes of the conventional cell.", "In our tests on crystals of molecules, so narrow a gap in r²SCAN+rVV10 was typically 25 to 40% narrower than HSE06's, which may itself be too narrow."]}, "run_times": {"relaxation_and_ground_state": ["The learned potential PET-MAD, first guess at the structure, which DFT may not use (70 atoms): 59 s on 4 vCPUs (AMD EPYC).", "r²SCAN+rVV10 single point, 2 runs (70 atoms, 18 k-points, spin-polarised): 10 to 21 s each on 16 vCPUs.", "r²SCAN+rVV10 relaxation, 5 runs (70 atoms): from 16 s (18 k-points, 2 steps) to 59 s (18 k-points, 17 steps) on 16 vCPUs, summing to 2.9 min.", "r²SCAN+rVV10 single point with band energies, 3 runs (70 atoms, 18 k-points): from 20 s (bands at 30 k-points) to 35 s (bands at 97 k-points) on 16 vCPUs (Intel Xeon), summing to 88 s.", "Together these used 82 vCPU-minutes."]}}